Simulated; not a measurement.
{"formula": "U6O11", "space_group": "Cm", "property": "effective masses", "method": {"name": "r²SCAN+U without spin–orbit coupling or phonons, as the bare bands' conductivity masses, averaged over each edge's carriers at 300 K", "program": "The DFT code and BoltzTraP2 26.3.1"}, "notes": ["A carrier's mass is the harmonic mean over directions.", "The distance to the next band is the least at one k-point, among the states within 0.1 eV of the edge.", "A density-of-states mass is that of one band with both spins which would hold as many carriers.", "The moments are held in their order, which a real crystal may have lost at 300 K. Another order, even of nearly the same energy, can halve or double a heavy mass.", "Values are capped at 50 mₑ. A heavier mass is only rough, and the interpolation's noise can make it far too light.", "These masses can depend strongly on the U, and with the same U two codes differed by a quarter in one of our tests. Real carriers in such a crystal may hop as small polarons, which are left out.", "In reality an actinide's 5f bands are much changed by spin–orbit coupling and by correlation, which are left out, so the figures for any edge that is made of them are only a rough guide.", "Coordinates of k are in the reciprocal axes of the conventional cell.", "The remaining notes are on the crystal's structure and ground state.", "The ground state's moments on uranium are the spins alone, without the orbital moments that spin–orbit coupling brings. The real moments on uranium, and their order, may be quite different, or they may vanish.", "In our tests on UO₂, CeO₂ and CeF₃, the gap in r²SCAN+U was about 1 to 3 eV too narrow (against the measured gaps in Chen and Kaltsoyannis, J. Phys. Chem. C 126, 11426, 2022; Lukens et al., Chemical Science, 2023; and Itoh et al., Journal of Luminescence, 2009).", "r²SCAN+U can choose the wrong magnetic order, or give one to a crystal that really has none."], "caution": "Some of these results are doubtful; see the notes after them.", "values": {"electron_mass_mₑ": 7.2, "electron_masses_by_direction_mₑ": {"along b": 3.4, "at 19° from a": 14, "at 19° from the normal to the ab plane": 20}, "electron_density_of_states_mass_mₑ": 6.8, "effective_density_of_conduction_states_at_300_K_per_cm3": 4.4e+20, "conduction_bottom_at": "zone-boundary point k = (0.5, 0.5, 0)", "distance_to_the_next_conduction_band_of_its_spin_eV": 0.01, "distance_to_the_conduction_bottom_of_the_other_spin_eV": 0.19, "hole_mass_mₑ": 15, "hole_masses_by_direction_mₑ": {"along b": 7.5, "at 4° from a": 19, "at 4° from the normal to the ab plane": "over 50"}, "hole_density_of_states_mass_mₑ": 12, "effective_density_of_valence_states_at_300_K_per_cm3": 9.9e+20, "valence_top_at": "zone-boundary point k = (0, 1, 0)", "distance_to_the_next_valence_band_of_its_spin_eV": 0.33, "distance_to_the_valence_top_of_the_other_spin_eV": "over 3"}, "structure": {"cell": {"a": 6.842, "b": 11.691, "c": 6.712, "beta": 110}, "sites": [["U", "2a", 0, 0, 0], ["U", "2a", 0.4808, 0, 0.4784], ["U", "4b", 0.0026, 0.1772, 0.4826], ["U", "4b", 0.4995, 0.1637, 0.9808], ["O", "2a", 0.0942, 0, 0.3599], ["O", "2a", 0.3665, 0, 0.1026], ["O", "2a", 0.6402, 0, 0.8523], ["O", "4b", 0.1006, 0.1625, 0.8339], ["O", "4b", 0.1471, 0.3524, 0.3856], ["O", "4b", 0.3641, 0.1614, 0.5942], ["O", "4b", 0.3798, 0.3173, 0.1207]], "relaxed_in": "r²SCAN+U (U = 1 eV on uranium)", "starting_structure": "a calculated one from the Materials Project"}, "ground_state": {"method": "r²SCAN+U", "program": "dft", "energy_above_hull_meV_per_atom": 32, "magnetic_order": "ferromagnetic"}, "notes_on_the_results": {"notes": ["Holes, whose edge lies at the zone-boundary point k = (0, 1, 0): 7.53 mₑ along b, 18.9 at 4° from a and 75 at 4° from the normal to the ab plane, with a harmonic mean of 15.1. Their density-of-states mass, that of one band with both spins which would hold as many carriers as all their valleys do, is 11.6 mₑ. At the edge's own wavevector, the next band of its spin lies 0.34 eV lower. Among the states within 0.1 eV of the edge, that vertical distance falls to about 0.33 eV. The other spin's edge lies about 3.76 eV lower.", "The gap of these bands, 0.30 eV, is well under HSE06's, 0.63, so their edges may be other states than the real ones, or have other shapes.", "The remaining notes are on the crystal's structure and ground state.", "The lowest calculated mixture of competing phases rests on the fitted energy of U, with which that metal's compounds can be off by 1 eV for each of its atoms. Alloys and other metal-rich compounds of U are left out in r²SCAN+U, and one of them might lower the mixture."], "on_the_method": {"known_error": "We have no test on magnets or on bands as narrow as its electrons' and holes', whose masses depend strongly on the functional and the U, and whose real carriers often hop as small polarons."}}, "run_times": {"this_property": ["r²SCAN+U single point with band energies, 5 runs (17 atoms, 192 k-points, spin-polarised): from 1.8 min (bands at 1 k-point) to 6.6 min (bands at 320 k-points) on 16 vCPUs (Intel Xeon), summing to 21 min.", "BoltzTraP2, band interpolation and Boltzmann transport (17 atoms, 9 bands, 328 irreducible k-points): 5 s on 4 vCPUs (AMD EPYC).", "Together these used 5.7 vCPU-hours."]}}